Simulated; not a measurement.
{"title": "SiH₃* + H* → SiH₂* + H₂(g), at an atom of a step's edge and the lower terrace's nearest (Si–SiH₃ and C–H) on otherwise H-covered 4H-SiC(000-1) with bilayer steps", "sort": "elimination from an adsorbed fragment", "process": "epitaxy on 4H-SiC from the vapour, or its doping, pretreatment or contamination", "equation": "SiH₃* + H* → SiH₂* + H₂(g)", "surface": "H-covered 4H-SiC(000-1) with bilayer steps: the face that ends in C, with a strip of the top bilayer, four zigzag chains wide, that runs along ⟨11-20⟩ and repeats every eight. The slab is two atomic layers thinner between the strips. The site is at the edge that ends in atoms with one dangling bond each. At the other edge, a top atom of Si is bonded to the lower terrace, and one of C bears two H. The terraces are far narrower than an off-axis wafer's, and only one of the polytype's two sorts of bilayer is on top. Each dangling bond bears H, except at the reacting site. The site is an atom of a step's edge and the lower terrace's nearest (Si and C), of which the first bears SiH₃ and the second H. In the equation, * marks a group on the surface.", "series": [{"series": "elimination from an adsorbed fragment, as the reaction changes (crystal: 4H-SiC; face: (000-1) with bilayer steps; cover of the other sites: H; site: an atom of a step's edge and the lower terrace's nearest)", "what_changes": "the reaction", "here": "SiH₃* + H* → SiH₂* + H₂(g), at an atom of a step's edge and the lower terrace's nearest (Si–SiH₃ and C–H)"}, {"series": "elimination from an adsorbed fragment, as the face changes (reaction: SiH₃* + H* → SiH₂* + H₂(g); crystal: 4H-SiC; cover of the other sites: H; site: an atom of a step's edge and the lower terrace's nearest)", "what_changes": "the face", "here": "(000-1) with bilayer steps, at an atom of a step's edge and the lower terrace's nearest (Si–SiH₃ and C–H)"}, {"series": "elimination from an adsorbed fragment, as the site changes (reaction: SiH₃* + H* → SiH₂* + H₂(g); crystal: 4H-SiC; face: (000-1) with bilayer steps; cover of the other sites: H)", "what_changes": "the site", "here": "at an atom of a step's edge and the lower terrace's nearest (Si–SiH₃ and C–H)"}], "method": {"slab": "The slab has 6 atomic layers, and was built at the bulk's r²SCAN+rVV10 lattice constants. Its lowest two layers are held, as is the underside's ending of H. The top's reconstruction and cover were chosen, and weren't tested against others. For this record DFT relaxed all but the 96 held atoms of the slab's 235 (Si₈₁C₈₀H₇₄), in a periodic cell of 12.30 by 21.30 Å at 90° (2.62 nm²) that is 22.5 Å high.", "dft": "Plane-wave PAW DFT in our DFT code, with a cutoff of 510 eV (around which the plane waves fade out), the single k-point (0.25, 0.25), Gaussian smearing of 0.02 eV and a dipole correction. Each gas is one molecule in a box, at the same cutoff. Structures were converged on r²SCAN+rVV10's own forces, to 0.03 eV/Å unless a doubt says otherwise, by our optimiser, in which a learned potential only chooses the next point. Each energy is then a single point with a search for lower electronic states, magnetic ones included. The values in HSE06-D3(BJ), rev-vdW-DF2, RPBE and ωB97M-V are such single points on r²SCAN+rVV10's structures, and not those methods' own minima or saddles. RPBE has no dispersion term, so can put a state that dispersion binds, as it does a large adsorbed molecule, far too high.", "search": "Paths were searched with the potential PET-MAD (PET-MAD-S 1.6, learned from r²SCAN without spin), with D3(BJ) added. From 6 choices of reacting atoms it relaxed 109 poses with the bonds half made, tried to climb from 6 of them to saddles, and drove the bonds from 10 other starts, and found 16 paths, repeats included. The choices were of these sorts: the group's H leaves with the other site's H; the group's H leaves with the other site's H, and its Si atom bonds to that site. 2 of the lowest paths were then tried in DFT. The record gives one that runs downhill from the gas if there is one, and otherwise the lowest, preferring those without side reactions. Each saddle has a negative curvature in DFT, and was followed down on both sides. A lower path, or another reaction altogether, may exist.", "clusters": "A value “on a cluster” is the slab's in ωB97M-V, plus the named method's less ωB97M-V's on C4H20Si5, which is cut from each structure around the reacting atoms, with H on its 15 cut bonds. A gas is its own cluster. Those runs are our DFT code's, all-electron and scalar-relativistic, with the functionals in x2c-TZVPPall with added diffuse functions, and with no counterpoise correction. CCSD(T) is on restricted Hartree–Fock orbitals, with a frozen core and frozen natural orbitals, in x2c-TZVPPall, and MP2 adds the step to x2c-QZVPPall with diffuse functions, without extrapolating. Whatever the cluster leaves out, such as most of a molecule's binding by dispersion, stays the hybrid's. As a test of the cut, the change from r²SCAN+rVV10 to ωB97M-V in the barrier differs by 0.01 eV between cluster and slab, or 0% of that value.", "zero_point_terms": "They are harmonic, from the vibrations of 10 atoms at and around the reacting bonds, with all the others held. Each is for r²SCAN+rVV10's own states, and needn't suit a method whose value is between others."}, "known_errors": ["This sort of step hasn't been checked against measurements. Where 17 of our saddles' energies from the gas were set against experiments, mostly for small molecules on silicon and metals, r²SCAN+rVV10 was off by 0.38 eV on average (70% of their mean size), and too low in 16. On the same structures the error was 0.30 eV (55%) in rev-vdW-DF2, 0.28 eV (51%) in RPBE.", "In 94 random steps of this kind, a second search with two to four times the tries found a path more than 0.1 eV lower, or one with no barrier, in 6, where barriers averaged 1.0 eV. Six slower ones hadn't ended, and neither search can find a mechanism that wasn't among its routes.", "On our structures, mostly of non-metals, VASP's single points repeated 133 of r²SCAN+rVV10's barriers to 0.008 eV on average (1% of their mean size), and 159 reaction energies to 0.012 eV (1%). A finer k-mesh moved such values by under 0.01 eV on average (under 1%), and by 0.17 eV at most.", "Energies are electronic ones, extrapolated to no smearing, with no zero-point, thermal or entropy terms and no spin–orbit coupling. They hold for this slab and coverage, and the slab's size wasn't varied for this case."], "reacting_bonds": {"site_and_mechanism": "the group's H leaves with the other site's H", "bonds_to_form": ["H234–H231"], "bonds_to_break": ["Si232–H234", "C42–H231"]}, "outcome": "One saddle was found on the path.", "values": [{"quantity": "barrier", "definition": "The energy of the saddle less that of the surface before the step.", "eV": {"r²SCAN+rVV10": 3.1, "CCSD(T) on a cluster": 3.34, "HSE06-D3(BJ)": 3.08, "rev-vdW-DF2": 2.97, "RPBE": 3.11, "ωB97M-V": 3.35}, "agreement": "The slab's 4 methods with dispersion span 0.38 eV, or 12% of r²SCAN+rVV10's value.", "zero_point_term_to_add_eV": {"r²SCAN+rVV10": -0.11}}, {"quantity": "reverse barrier", "definition": "The energy of the saddle less that of the path's end.", "eV": {"r²SCAN+rVV10": 2.28, "CCSD(T) on a cluster": 2.55, "HSE06-D3(BJ)": 2.32, "rev-vdW-DF2": 2.27, "RPBE": 2.37, "ωB97M-V": 2.53}, "agreement": "The slab's 4 methods with dispersion span 0.26 eV, or 11% of r²SCAN+rVV10's value.", "zero_point_term_to_add_eV": {"r²SCAN+rVV10": 0.04}}, {"quantity": "reaction energy", "definition": "The energy of the products apart less that of the surface before the step. It's negative where the step releases energy. The surface after was relaxed from this path's end, and may not be in its lowest form.", "eV": {"r²SCAN+rVV10": 0.86, "CCSD(T) on a cluster": 0.86, "HSE06-D3(BJ)": 0.83, "rev-vdW-DF2": 0.75, "RPBE": 0.73, "ωB97M-V": 0.88}, "agreement": "The slab's 4 methods with dispersion agree on the sign, and span 0.13 eV, or 15% of r²SCAN+rVV10's value. RPBE, without dispersion, has the same sign as r²SCAN+rVV10.", "zero_point_term_to_add_eV": {"r²SCAN+rVV10": -0.2}}, {"quantity": "reaction energy before anything leaves", "definition": "The energy of the path's end less that of the surface before the step.", "eV": {"r²SCAN+rVV10": 0.82, "CCSD(T) on a cluster": 0.8, "HSE06-D3(BJ)": 0.76, "rev-vdW-DF2": 0.7, "RPBE": 0.74, "ωB97M-V": 0.82}, "agreement": "The slab's 4 methods with dispersion agree on the sign, and span 0.12 eV, or 15% of r²SCAN+rVV10's value. RPBE, without dispersion, has the same sign as r²SCAN+rVV10.", "zero_point_term_to_add_eV": {"r²SCAN+rVV10": -0.15}}, {"quantity": "desorption energy of what leaves", "definition": "The energy of the products apart less that of the path's end. It includes the surface's relaxation afterwards, and no barrier to it was searched for.", "eV": {"r²SCAN+rVV10": 0.04, "CCSD(T) on a cluster": 0.06, "HSE06-D3(BJ)": 0.07, "rev-vdW-DF2": 0.05, "RPBE": -0.01, "ωB97M-V": 0.06}, "agreement": "The slab's 4 methods with dispersion agree on the sign, and span 0.03 eV.", "zero_point_term_to_add_eV": {"r²SCAN+rVV10": -0.05}}], "rate_constants": {"about": "log₁₀ of rates in s⁻¹ over one saddle at one site, by harmonic transition-state theory. Each takes its method's energies, and r²SCAN+rVV10's quantum vibrations of the atoms that the zero-point terms cover, with those under 50 cm⁻¹ raised to that. The spread is that of the methods with dispersion. It isn't the whole error, since tunnelling, other paths, anharmonic motion and the other atoms' entropy are left out. None is given where a barrier is too low for the theory, or from a molecule that the method binds by under 3kT. They haven't been checked against measurements, and aren't rates of growth or etching.", "tables": [{"of": "From the surface before the step over the saddle.", "rates": [{"celsius": 1100, "log10_per_second": {"r²SCAN+rVV10": 1.5, "CCSD(T) on a cluster": 0.6, "HSE06-D3(BJ)": 1.6, "rev-vdW-DF2": 2.0, "RPBE": 1.5, "ωB97M-V": 0.6}, "spread_in_decades": 1.4}, {"celsius": 1350, "log10_per_second": {"r²SCAN+rVV10": 3.3, "CCSD(T) on a cluster": 2.5, "HSE06-D3(BJ)": 3.3, "rev-vdW-DF2": 3.6, "RPBE": 3.2, "ωB97M-V": 2.5}, "spread_in_decades": 1.1}, {"celsius": 1600, "log10_per_second": {"r²SCAN+rVV10": 4.5, "CCSD(T) on a cluster": 3.9, "HSE06-D3(BJ)": 4.6, "rev-vdW-DF2": 4.9, "RPBE": 4.5, "ωB97M-V": 3.9}, "spread_in_decades": 1.0}]}]}, "states": {"about": "All of these are r²SCAN+rVV10's, unless a key names another method. An atom's number is its place in the cell, and a bonded neighbour is any atom within about 1.3 times the sum of the covalent radii, which at a saddle can be a mere contact. Energies count from the surface before the step, with any arriving gas far away. An imaginary wavenumber is from DFT's curvature along a direction that the optimiser's model gave, so its size is a lower limit. Stiff vibrations are the harmonic ones above 1300 cm⁻¹, of the atoms around the reacting bonds alone. A slab's gap and edges are those of the whole thin slab at its k-points, surface states and underside included, so they aren't the material's own. Those points omit Γ, so they can overstate even the slab's gap, and serve only to compare states. Where a molecule has no bound empty level, its LUMO is a state of its box. The dipole is the whole cell's, and is positive where its positive end is on top.", "in_order": [{"state": "the surface before the step", "is": "a minimum", "energy_eV": 0.0, "lengths_Å": {"H234–H231": 4.11, "Si232–H234": 1.5, "C42–H231": 1.1}, "stiff_vibrations_per_cm": [2158, 2196, 2199, 3023], "bonded_neighbours_Å": {"C42": "H231 1.10, Si74 1.87, Si75 1.87, Si70 1.87", "H231": "C42 1.10", "Si232": "H235 1.49, H233 1.49, H234 1.50, Si19 2.38", "H234": "Si232 1.50"}, "bader_charges_e": {"C42": -2.21, "H231": 0.02, "Si232": 1.87, "H234": -0.69}, "gap_eV": {"r²SCAN+rVV10": 3.28, "HSE06-D3(BJ)": 3.89}, "band_edges_from_the_vacuum_eV": {"r²SCAN+rVV10": {"highest_filled": -4.62, "lowest_empty": -1.34}, "HSE06-D3(BJ)": {"highest_filled": -5.03, "lowest_empty": -1.14}}, "dipole_e_Å": 2.36}, {"state": "the path's start", "is": "a minimum", "energy_eV": 0.0, "lengths_Å": {"H234–H231": 2.25, "Si232–H234": 1.49, "C42–H231": 1.1}}, {"state": "the saddle", "is": "a saddle", "energy_eV": 3.1, "lengths_Å": {"H234–H231": 0.95, "Si232–H234": 1.74, "C42–H231": 1.6}, "angles_deg": {"Si232–H234–H231": 72, "C42–H231–H234": 170}, "imaginary_wavenumber_per_cm": 1327, "stiff_vibrations_per_cm": [1683, 1992, 2033, 2218], "bonded_neighbours_Å": {"C42": "Si75 1.87, Si74 1.88, Si70 1.89", "H231": "H234 0.95, Si232 1.71", "Si232": "H235 1.48, H233 1.51, H231 1.71, H234 1.74, Si19 2.44", "H234": "H231 0.95, Si232 1.74"}, "bader_charges_e": {"C42": -2.56, "H231": 0.1, "Si232": 1.94, "H234": -0.38}, "gap_eV": {"r²SCAN+rVV10": 2.77, "HSE06-D3(BJ)": 3.36}, "dipole_e_Å": 2.44}, {"state": "the path's end", "is": "a minimum", "energy_eV": 0.82, "lengths_Å": {"H234–H231": 0.74, "Si232–H234": 4.14, "C42–H231": 4.4}, "stiff_vibrations_per_cm": [2173, 2191, 4399], "bonded_neighbours_Å": {"C42": "Si75 1.89, Si70 1.90, Si74 1.91, Si232 1.92", "H231": "H234 0.74", "Si232": "H233 1.49, H235 1.49, C42 1.92, Si19 2.48", "H234": "H231 0.74"}, "bader_charges_e": {"C42": -2.84, "H231": 0.01, "Si232": 2.02, "H234": -0.01}, "gap_eV": {"r²SCAN+rVV10": 3.28, "HSE06-D3(BJ)": 3.88}, "dipole_e_Å": 2.43, "other_bonds_since_the_reactants": "C42–Si232 formed"}, {"state": "the surface after the step", "is": "a minimum", "stiff_vibrations_per_cm": [2175, 2190], "bonded_neighbours_Å": {"C42": "Si75 1.89, Si70 1.90, Si74 1.91, Si232 1.93", "Si232": "H233 1.49, H235 1.49, C42 1.93, Si19 2.48"}, "bader_charges_e": {"C42": -2.84, "Si232": 2.02}, "gap_eV": {"r²SCAN+rVV10": 3.28, "HSE06-D3(BJ)": 3.88}, "band_edges_from_the_vacuum_eV": {"r²SCAN+rVV10": {"highest_filled": -4.58, "lowest_empty": -1.31}, "HSE06-D3(BJ)": {"highest_filled": -4.98, "lowest_empty": -1.1}}, "dipole_e_Å": 2.43, "other_bonds_since_the_reactants": "C42–Si232 formed"}, {"state": "the leaving gas", "is": "a molecule of H₂", "lengths_Å": {"H234–H231": 0.74}, "stiff_vibrations_per_cm": [4434], "bonded_neighbours_Å": {"H231": "H234 0.74", "H234": "H231 0.74"}, "bader_charges_e": {"H231": 0.0, "H234": 0.0}, "homo_lumo_gap_eV": {"r²SCAN+rVV10": 10.91, "HSE06-D3(BJ)": 11.49}}]}, "structures": {"about": "Positions in Å of the reacting groups and the atoms that hold them, with the vacuum along +z. The slab is periodic in its plane, so two bonded atoms may be printed a cell apart. The minima and saddles are r²SCAN+rVV10's.", "the path's start": "Si19 6.15 8.85 12.55; C42 4.61 6.21 10.58; Si70 4.61 4.44 10.00; Si74 3.07 7.10 10.00; Si75 6.15 7.10 10.00; H231 4.59 6.19 11.68; Si232 6.15 6.89 13.89; H233 6.30 7.46 15.26; H234 4.90 6.09 13.90; H235 7.27 5.91 13.72", "the saddle": "Si19 6.08 8.81 12.46; C42 4.64 6.23 10.68; Si70 4.63 4.46 10.02; Si74 3.10 7.10 10.02; Si75 6.14 7.10 10.00; H231 4.15 5.69 12.10; Si232 5.34 6.54 13.00; H233 4.92 6.69 14.44; H234 4.01 5.42 13.00; H235 6.31 5.42 13.00", "the path's end": "Si19 6.03 8.75 12.47; C42 4.67 6.23 10.70; Si70 4.63 4.45 10.03; Si74 3.10 7.10 10.04; Si75 6.17 7.12 9.97; H231 4.39 3.44 14.09; Si232 5.24 6.41 12.53; H233 4.22 6.06 13.56; H234 4.00 2.82 14.19; H235 6.31 5.41 12.83"}, "run_times": ["relaxations with the learned potential PET-MAD and D3(BJ) (235 atoms): 52 s on 8 vCPUs (AMD EPYC).", "search for the step's paths with the learned potential PET-MAD and D3(BJ) (235 atoms): 3,223 s on 16 vCPUs (Intel Xeon).", "r²SCAN+rVV10 relaxation in our DFT code, with the learned potential PET-MAD choosing the steps, 2 runs (233 to 235 atoms): 92 to 161 s each on 16 vCPUs (AMD EPYC, Intel Xeon).", "r²SCAN+rVV10 single point in our DFT code, with a search for lower electronic states, 6 runs (233 to 235 atoms): 142 to 610 s each on 16 vCPUs (AMD EPYC, AMD EPYC 9755, Intel Xeon).", "r²SCAN+rVV10 search for saddles and their ends in our DFT code, with the learned potential PET-MAD choosing the steps (235 atoms): 1,832 s on 16 vCPUs (AMD EPYC).", "r²SCAN+rVV10 relaxation of a molecule in our DFT code, with the learned potential PET-MAD choosing the steps (2 atoms): 26 s on 8 vCPUs (AMD EPYC 9755).", "r²SCAN+rVV10 single point of a molecule in our DFT code, with a search for lower electronic states (2 atoms): 35 s on 8 vCPUs (AMD EPYC 9755).", "rev-vdW-DF2 single point of a molecule in our DFT code, with a search for lower electronic states (2 atoms): 15 s on 8 vCPUs (AMD EPYC 9755).", "RPBE single point of a molecule in our DFT code, with a search for lower electronic states (2 atoms): 7 s on 8 vCPUs (AMD EPYC 9755).", "HSE06-D3(BJ) single point of a molecule in our DFT code, with a search for lower electronic states (2 atoms): 14 s on 8 vCPUs (AMD EPYC 9755).", "ωB97M-V single point of a molecule in our DFT code, with a search for lower electronic states (2 atoms): 55 s on 8 vCPUs (AMD EPYC 9755).", "rev-vdW-DF2 single point in our DFT code, with a search for lower electronic states (235 atoms): 132 s on 16 vCPUs (Intel Xeon).", "RPBE single point in our DFT code, with a search for lower electronic states (235 atoms): 90 s on 16 vCPUs (AMD EPYC).", "HSE06-D3(BJ) single point in our DFT code, with a search for lower electronic states (235 atoms): 2,795 s on 16 vCPUs (Intel Xeon).", "a run of our DFT code that needed more memory, 2 runs (233 to 235 atoms): 3,110 to 3,523 s each on 16 vCPUs (Intel Xeon).", "ωB97M-V single point in our DFT code, with a search for lower electronic states (235 atoms): 3,287 s on 32 vCPUs (AMD EPYC 9755).", "rev-vdW-DF2 single points on 3 structures in our DFT code, with a search for lower electronic states (235 atoms): 708 s on 16 vCPUs (AMD EPYC 9755).", "RPBE single points on 3 structures in our DFT code, with a search for lower electronic states (235 atoms): 307 s on 16 vCPUs (AMD EPYC).", "HSE06-D3(BJ) single points on 3 structures in our DFT code, with a search for lower electronic states (235 atoms): 2,719 s on 16 vCPUs (AMD EPYC).", "ωB97M-V single points on 3 structures in our DFT code, with a search for lower electronic states (235 atoms): 8,936 s on 32 vCPUs (Intel Xeon).", "r²SCAN+rVV10 force constants by finite differences in our DFT code, 4 runs (233 to 235 atoms): 1,045 to 2,302 s each on 16 vCPUs (AMD EPYC, AMD EPYC 9755, Intel Xeon).", "r²SCAN+rVV10 force constants by finite differences in our DFT code (2 atoms): 37 s on 8 vCPUs (AMD EPYC 9755).", "single points of a molecule or a capped cluster in HSE06-D3(BJ), ωB97M-V, r²SCAN+rVV10, in a triple-zeta basis, in our DFT code, 5 runs (2 to 29 atoms): 4 to 40 s each on 8 vCPUs (Intel Xeon).", "CCSD(T) of a molecule or a capped cluster in a triple-zeta basis, with MP2 in a quadruple-zeta one, in our DFT code, 4 runs (27 to 29 atoms): 345 to 515 s each on 16 vCPUs (AMD EPYC, Intel Xeon).", "CCSD(T) of a molecule or a capped cluster in a triple-zeta basis, with MP2 in a quadruple-zeta one, in our DFT code (2 atoms): 5 s on 8 vCPUs (Intel Xeon)."]}